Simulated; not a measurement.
{"formula": "C9H14ClNO4", "space_group": "P-1", "property": "band gap", "method": {"name": "HSE06, without phonons or spin–orbit coupling, but for the values that name the coupling", "program": "dft", "known_error": "In our tests on crystals of molecules or rare-gas atoms, HSE06's gap was 2 to 4.6 eV narrower than our G₀W₀'s and 3.8 narrower than one measured band gap, though 0.3 above one edge of absorption."}, "notes": ["HSE06's band edges were sought on its k-mesh, at points where the ground state's bands lie at or near their edges, and where its own levels pointed to a narrower gap. So a place that symmetry doesn't fix is usually taken from those bands, and is only rough.", "Coordinates of k are in the reciprocal axes of the conventional cell."], "structure": {"cell": {"a": 7.044, "b": 8.353, "c": 8.94, "alpha": 89.18, "beta": 75.88, "gamma": 86.26}, "sites": [["C", "2i", 0.1901, 0.022, 0.2446], ["C", "2i", 0.2189, 0.1385, 0.3619], ["C", "2i", 0.2185, 0.3028, 0.3323], ["C", "2i", 0.2516, 0.0873, 0.5029], ["C", "2i", 0.2499, 0.4159, 0.4352], ["C", "2i", 0.2479, 0.5921, 0.4], ["C", "2i", 0.2829, 0.1953, 0.6108], ["C", "2i", 0.2815, 0.3584, 0.5749], ["C", "2i", 0.3154, 0.1363, 0.7623], ["H", "2i", 0.0487, 0.0455, 0.2157], ["H", "2i", 0.0621, 0.3098, 0.164], ["H", "2i", 0.1054, 0.6386, 0.3839], ["H", "2i", 0.176, 0.14, 0.8499], ["H", "2i", 0.1946, 0.8997, 0.2877], ["H", "2i", 0.1688, 0.4783, 0.1731], ["H", "2i", 0.2546, 0.9598, 0.5285], ["H", "2i", 0.2789, 0.6581, 0.4946], ["H", "2i", 0.3068, 0.4436, 0.6571], ["H", "2i", 0.3046, 0.0271, 0.1376], ["H", "2i", 0.3063, 0.3189, 0.0951], ["H", "2i", 0.3767, 0.0127, 0.7537], ["H", "2i", 0.3585, 0.6178, 0.2951], ["H", "2i", 0.413, 0.211, 0.804], ["O", "2i", 0.119, 0.6686, 0.0637], ["O", "2i", 0.2026, 0.7378, 0.7996], ["O", "2i", 0.3727, 0.5172, 0.8901], ["O", "2i", 0.4226, 0.782, 0.9555], ["N", "2i", 0.1872, 0.3556, 0.1825], ["Cl", "2i", 0.2807, 0.6762, 0.927]], "relaxed_in": "r²SCAN+rVV10", "starting_structure": "a measured one from the Crystallography Open Database"}, "values": {"band_gap_eV": 5.44, "gap_type": "indirect", "valence_top_at": "zone-boundary point k = (0, 0.5, −0.5)", "conduction_bottom_at": "zone-boundary point k = (0.5, 0.5, 0.5)", "least_direct_gap_eV": 5.54, "least_direct_gap_at": "near k = (0.3, 0.5, 0.12)", "band_gap_with_spin_orbit_eV": 5.44}, "ground_state": {"method": "r²SCAN+rVV10", "program": "dft", "energy_above_hull_meV_per_atom": 435, "band_gap_eV": 4.66, "magnetic_order": "none"}, "notes_on_the_results": {"notes": ["Spin–orbit coupling doesn't change the gap in r²SCAN on this structure, and so is taken not to change HSE06's.", "The remaining notes are on the crystal's structure and ground state.", "Its volume ends 7% smaller than in the measured structure from which it began. The calculation leaves out thermal and zero-point expansion."]}, "run_times": {"this_property": ["HSE06 single point with band energies (58 atoms, 12 k-points, bands at 8 k-points): 91 s on 16 vCPUs (Intel Xeon).", "r²SCAN single point, 2 runs (58 atoms): 18 s (24 k-points) and 37 s (90 k-points) on 16 vCPUs (Intel Xeon).", "r²SCAN single point with band energies, 3 runs (58 atoms, 24 k-points): from 15 s (bands at 15 k-points) to 43 s (bands at 107 k-points) on 16 vCPUs (Intel Xeon), summing to 86 s.", "r²SCAN+SOC single point with band energies (58 atoms, 24 k-points, with a search for the band edges over many further k-points): 51 s on 16 vCPUs (Intel Xeon).", "Together these used 75 vCPU-minutes.", "Of these, the runs added for a study of the band edges with spin–orbit coupling (methods run: r²SCAN, r²SCAN+SOC) used 51 vCPU-minutes.", "A calculation may also rest on runs that weren't added for it."]}}